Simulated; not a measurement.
{"formula": "BaRhAs2", "space_group": "Fmm2", "property": "relaxed structure and formation energy", "method": {"name": "r²SCAN", "program": "dft", "known_error": "On compounds other than oxides and halides in our tests, it missed measured formation enthalpies by 0.06 eV per atom and volumes by 1.6% on average. Its competing phases and elements may have used any of our builds. Put on one zero, their energies agreed within 0.13 meV per atom in nine of ten, but about one magnetic run in fifty ended in another state."}, "notes": ["A learned potential took the relaxation's first steps, and DFT finished it. No distortion of lower symmetry was looked for, except any that an order of spins or orbitals brings, so the crystal may be unstable against one.", "The hull is built from a list of measured and predicted phases of these elements, in the same method. Most of those were relaxed by a learned potential and then loosely by DFT, which in a few left the potential's cell as it was.", "In our tests the cohesive energies of 22 transition metals missed by 0.4 eV per atom on average, and a compound carries its elements' errors in proportion.", "The states at the Fermi level are averaged over about 0.1 eV.", "A label such as As1 counts that element's sites, in the structure's order.", "The formation energy is relative to bcc Ba, fcc Rh and black As (not its usual form)."], "values": {"formation_energy_eV_per_atom": -0.912, "energy_above_hull_meV_per_atom": 62, "cohesive_energy_eV_per_atom": 4.22, "band_gap_eV": 0.0, "states_at_fermi_level_per_eV_per_atom": 0.55, "unenhanced_sommerfeld_coefficient_mJ_per_K2_per_mol_of_atoms": 1.28, "density_g_per_cm3": 6.66, "volume_Å3_per_atom": 24.31, "magnetic_order": "none", "dimensions_of_bonding": 3, "is_polar": true, "nearest_neighbours_Å": {"Rh–As": 2.45, "As–As": 2.46, "Ba–As": 3.3}, "neighbours": {"Ba": "8 As at 3.30 to 3.45 Å", "Rh": "4 As at 2.45 Å and 4 Rh (2 at 2.87 and 2 at 2.92 Å) [RhAs₄ tetrahedron, angles 107 to 113°]", "As1": "4 Rh at 2.45 Å and 4 Ba (1 at 3.41, 1 at 3.42 and 2 at 3.45 Å)", "As2": "3 As (1 at 2.46 and 2 at 2.91 Å) and 4 Ba (2 at 3.30 and 2 at 3.36 Å)"}, "shortest_distances_of_other_pairs_Å": {"Ba–Rh": 3.79}, "lowest_mixture_of_other_formulas": [{"formula": "BaRh2As2", "space_group": "I4/mmm", "share_of_atoms": 0.5, "formation_energy_eV_per_atom": -0.937, "structure_is_from": "the Materials Project"}, {"formula": "Ba3As4", "space_group": "Fdd2", "share_of_atoms": 0.35, "formation_energy_eV_per_atom": -1.203, "structure_is_by_analogy": true}, {"formula": "RhAs2", "space_group": "P2_1/c", "share_of_atoms": 0.15, "formation_energy_eV_per_atom": -0.568, "structure_is_from": "the Materials Project"}], "energy_above_that_mixture_meV_per_atom": 62}, "structure": {"cell": {"a": 5.833, "b": 23.193, "c": 5.749}, "sites": [["Ba", "8c", 0, 0.1126, 0], ["Rh", "8b", 0.25, 0.25, 0.2487], ["As", "8c", 0, 0.1919, 0.4987], ["As", "8d", 0.211, 0, 0.2782]], "relaxed_in": "r²SCAN", "before_relaxation": {"source": "a calculated one from the Alexandria database", "space_group": "Fmm2", "cell": {"a": 5.88, "b": 23.242, "c": 5.806}, "sites": [["Ba", "8c", 0, 0.1125, 0], ["Rh", "8b", 0.25, 0.25, 0.2492], ["As", "8c", 0, 0.1911, 0.499], ["As", "8d", 0.2131, 0, 0.2776]]}}, "notes_on_the_results": {"notes": ["Through its 8 As, Ba shares faces with 5 Ba, edges with 4 Rh, and corners with 8 Ba and 8 Rh. Through its 4 As, Rh shares edges with 4 Ba and 4 Rh, and corners with 8 Ba and 4 Rh (Rh–As–Rh 113°).", "Another structure of this formula, one from Alexandria in space group Cmcm, lies 12 meV per atom below the crystal. That structure has a formation energy of −0.924 eV per atom and 22.9 Å³ per atom, and is listed with 8 atoms in its primitive cell. On its own mesh of k-points, that structure's gap is zero in r²SCAN.", "No lower state came from starting with parallel or opposed spins. The first, coarse run had moments, which died in the relaxation."]}, "run_times": {"relaxation_and_ground_state": ["The learned potential PET-MAD, first guess at the structure, which DFT may not use (8 atoms): 10 s on 4 vCPUs (AMD EPYC).", "r²SCAN single point, 6 runs (8 atoms): from 10 s (200 k-points, light settings) to 28 s (200 k-points, spin-polarised, light settings) on 4 vCPUs, summing to 1.9 min.", "r²SCAN single point, 5 runs (spin-polarised, light settings): from 9 s (8 atoms, 200 k-points) to 27 s (16 atoms, 100 k-points) on 16 vCPUs, summing to 78 s.", "r²SCAN relaxation, 2 runs (8 atoms, 200 k-points, spin-polarised, 6 steps): 20 to 23 s each on 16 vCPUs (AMD EPYC).", "r²SCAN single point with band energies (8 atoms, 256 k-points, bands at 186 k-points): 15 s on 16 vCPUs (AMD EPYC).", "Together these used 44 vCPU-minutes."]}}